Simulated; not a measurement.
{"formula": "MgS", "space_group": "F-43m", "property": "relaxed structure and ground state", "method": {"name": "vdW-DF-cx", "program": "VASP 6.6.1", "in_general": "The crystal is relaxed with density functional theory in VASP, a plane-wave PAW code, using vdW-DF-cx, a nonlocal van der Waals functional, with spin. DFT starts from a learned potential's guess (PET-MAD or PET-OMat) where that lies near the starting structure, and from the starting structure too where the guess goes far. A few collinear magnetic orders are tried wherever a moment survives, and the relaxation keeps the starting symmetry unless such an order lowers it. All this is at 0 K, for perfectly ordered crystals, without zero-point energy, spin–orbit coupling or a Hubbard U. VASP gives the energies, forces and stresses, and our own optimiser moves the atoms and the cell, with the stress corrected for the finite cutoff."}, "structure": {"cell": {"a": 5.673}, "sites": [["Mg", "4a", 0, 0, 0], ["S", "4c", 0.25, 0.25, 0.25]], "relaxed_in": "vdW-DF-cx", "starting_structure": "a calculated one from the Open Quantum Materials Database", "before_relaxation": {"space_group": "F-43m", "cell": {"a": 5.68}, "sites": [["Mg", "4a", 0, 0, 0], ["S", "4c", 0.25, 0.25, 0.25]]}}, "values": {"volume_Å3_per_atom": 22.83, "density_g_per_cm3": 2.05, "formation_energy_eV_per_atom": -1.47, "band_gap_eV": 3.42, "least_direct_gap_eV": 3.42, "magnetic_order": "none"}, "notes_on_the_results": {"notes": ["Relaxed MgS: space group F-43m, 2 atoms in the primitive cell, 22.83 Å³ per atom, 2.05 g/cm³", "Neighbours: Mg has 4 S at 2.46 Å [MgS₄ tetrahedron]. S has 4 Mg at 2.46 Å.", "Formation energy: −1.470 eV per atom, from hcp Mg (space group P6_3/mmc) and orthorhombic S₈ (space group Fddd).", "Magnetism: no moments survive from a start with parallel spins.", "Band gap (vdW-DF-cx): 3.42 eV, direct, at Γ."]}, "run_times": {"this_calculation": ["VASP, vdW-DF-cx single point, 2 runs (2 atoms): 9 s (5×5×5 k-mesh, spin-polarised, light settings) and 10 s (432 k-points) on 16 vCPUs (Intel Xeon).", "The learned potential PET-OMat, finite-difference Hessian to precondition DFT's relaxation (2 atoms): 8 s on 4 vCPUs (Intel Xeon).", "VASP, vdW-DF-cx relaxation (2 atoms, 5×5×5 k-mesh, 3 steps): 22 s on 16 vCPUs (Intel Xeon).", "VASP, vdW-DF-cx single point with band energies (2 atoms, 6×6×6 k-mesh, bands at 82 k-points): 24 s on 16 vCPUs (AMD EPYC).", "Together these used 18 vCPU-minutes."]}}